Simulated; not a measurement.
{"formula": "SmPO4", "space_group": "P6_422", "property": "Raman spectrum", "method": {"name": "harmonic modes at Γ, from force constants, Born charges and Raman tensors by perturbation theory in r²SCAN, with Placzek's formula for a powder's areas at 532 nm and 300 K, off resonance", "program": "Our DFT code, with our own scripts for the modes, their symmetries and their areas", "known_error": "In our tests on 40 insulators, half of 110 measured Raman lines were met within 1.4%, and nine in ten within 7%; the line of largest area was the one that is measured strongest in 8 of 10 crystals (whose spectra we took from memory), and no efficiency was set against a measured one."}, "notes": ["Strongest means of largest area. Widths aren't calculated, and a narrow line may stand taller.", "Only a few kinds of bond are examined in naming a mode's motion, so it may also stretch others.", "Our tests of these vibrations against measurement had no crystal with a partly filled 4f shell in the core.", "Stability away from Γ wasn't calculated.", "The remaining notes are on the crystal's structure and ground state.", "A real form can lie above another if it is made at high pressure or temperature. DFT can also misrank two forms, as r²SCAN puts rutile above anatase, and hcp Co above bcc.", "Sm is calculated as trivalent, with its 4f electrons held in the core, so their moment and levels are left out. Its PAW file is pslibrary's, regenerated with an added f projector that was set by agreement with VASP.", "Sm's empty 4f level may really lie below the conduction band, and narrow the gap.", "The gap in r²SCAN is usually too narrow, unless a real 4f level lies inside it."], "structure": {"cell": {"a": 7.033, "c": 6.299}, "sites": [["Sm", "3c", 0.5, 0, 0], ["P", "3d", 0.5, 0, 0.5], ["O", "12k", 0.1382, 0.4454, 0.6832]], "relaxed_in": "r²SCAN", "starting_structure": "a measured one from the Crystallography Open Database"}, "values": {"lines_allowed_by_symmetry": 20, "strongest_line_cm-1": 1002, "strongest_line_percent_of_area": 27, "strongest_line_efficiency_1e-9_per_cm_per_sr": 43, "total_efficiency_1e-9_per_cm_per_sr": 160, "lines": [{"frequency_cm-1": 113, "symmetry": "E2", "area_percent_of_strongest": "<1", "kinetic_energy_and_motion": "Sm 91%"}, {"frequency_cm-1": 123, "symmetry": "E1", "area_percent_of_strongest": 13, "kinetic_energy_and_motion": "Sm 83%"}, {"frequency_cm-1": 164, "symmetry": "E1", "area_percent_of_strongest": 9, "kinetic_energy_and_motion": "O 52%, Sm 25%, P 22%; shifts PO₄ groups"}, {"frequency_cm-1": 191, "symmetry": "E1", "area_percent_of_strongest": 17, "kinetic_energy_and_motion": "O 98%; turns PO₄ groups"}, {"frequency_cm-1": 202, "symmetry": "E2", "area_percent_of_strongest": 7, "kinetic_energy_and_motion": "O 94%; turns PO₄ groups"}, {"frequency_cm-1": 229, "symmetry": "E1", "area_percent_of_strongest": 45, "kinetic_energy_and_motion": "O 74%; stretches Sm–O"}, {"frequency_cm-1": 246, "symmetry": "E2", "area_percent_of_strongest": "<1", "kinetic_energy_and_motion": "O 74%, P 21%; shifts PO₄ groups"}, {"frequency_cm-1": 258, "symmetry": "E1", "area_percent_of_strongest": 4, "kinetic_energy_and_motion": "O 73%; stretches Sm–O"}, {"frequency_cm-1": 371, "symmetry": "E2", "area_percent_of_strongest": 4, "kinetic_energy_and_motion": "O 100%; bends PO₄ groups"}, {"frequency_cm-1": 421, "symmetry": "A1", "area_percent_of_strongest": 12, "kinetic_energy_and_motion": "O 100%; bends PO₄ groups"}, {"frequency_cm-1": 465, "symmetry": "A1", "area_percent_of_strongest": 62, "kinetic_energy_and_motion": "O 100%; bends PO₄ groups"}, {"frequency_cm-1": 504, "symmetry": "E2", "area_percent_of_strongest": 13, "kinetic_energy_and_motion": "O 100%; bends PO₄ groups"}, {"frequency_cm-1": 520, "symmetry": "E1", "area_percent_of_strongest": "<1", "kinetic_energy_and_motion": "O 74%, P 26%; bends PO₄ groups"}, {"frequency_cm-1": 583, "symmetry": "E1", "area_percent_of_strongest": 7, "kinetic_energy_and_motion": "O 74%, P 25%; bends PO₄ groups"}, {"frequency_cm-1": 635, "symmetry": "E2", "area_percent_of_strongest": 3, "kinetic_energy_and_motion": "O 68%, P 31%; bends PO₄ groups"}, {"frequency_cm-1": 985, "symmetry": "E2", "area_percent_of_strongest": 8, "kinetic_energy_and_motion": "O 100%; stretches P–O symmetrically"}, {"frequency_cm-1": 1002, "symmetry": "A1", "area_percent_of_strongest": 100, "kinetic_energy_and_motion": "O 100%; stretches P–O symmetrically"}, {"frequency_cm-1": 1008, "symmetry": "E1", "area_percent_of_strongest": "<1", "kinetic_energy_and_motion": "O 58%, P 42%; stretches P–O antisymmetrically"}, {"frequency_cm-1": 1060, "symmetry": "E1", "area_percent_of_strongest": "<1", "kinetic_energy_and_motion": "O 60%, P 40%; stretches P–O antisymmetrically"}, {"frequency_cm-1": 1115, "symmetry": "E2", "area_percent_of_strongest": 63, "kinetic_energy_and_motion": "O 60%, P 40%; stretches P–O antisymmetrically"}], "optical_modes_by_where_symmetry_allows_them": {"Raman": "3A1 + 8E2", "infrared": "4A2", "Raman and infrared": "9E1", "neither Raman nor infrared": "5B1 + 5B2"}, "mean_electronic_permittivity": 2.78}, "ground_state": {"method": "r²SCAN", "program": "our DFT code", "energy_above_hull_meV_per_atom": 28, "magnetic_order_without_4f_moments": "none"}, "notes_on_the_results": {"notes": ["In the vibration at 1002 cm⁻¹, with the largest move of an atom taken as 0.1 Å, the first-order changes of length include +0.10 Å for P–O (1.54 Å long) and −0.08 to −0.01 Å for Sm–O (2.38 to 2.51 Å long, and changing most at 2.38).", "Polar modes are given at their transverse frequencies, with only the Raman area that is scattered within about 15 cm⁻¹ of those. Their longitudinal and oblique waves scatter at other frequencies, up to 1163 cm⁻¹, and are left out of the lines, the total and the shares.", "The remaining notes are on the crystal's structure and ground state.", "The crystal's relaxation began in space group P3_121 with 18 atoms in the primitive cell, and ended within 0.03 Å of the higher symmetry of space group P6_422.", "The crystal lies 28 meV per atom above another structure of this formula, a measured one (COD 9001651) in space group P2_1/c."]}, "run_times": {"this_property": ["Our DFT code, r²SCAN DFPT Γ-point phonons, permittivity and Born charges with their ground state (18 atoms, 48 k-points): 4.2 min on 16 vCPUs (AMD EPYC).", "Our DFT code, r²SCAN DFPT Raman tensors and χ⁽²⁾ with their ground state (18 atoms, 3×3×3 k-mesh, 4×4×4 k-mesh for the field's response in a reduced basis): 9.2 min on 16 vCPUs (AMD EPYC).", "Together these used 3.6 vCPU-hours."]}}